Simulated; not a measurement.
{"formula": "Ca5Ge2As6", "space_group": "Pbam", "property": "spin–orbit splittings at the band edges", "method": {"name": "r²SCAN with spin–orbit coupling", "program": "dft", "known_error": "In our tests on 11 semiconductors with no atom heavier than tellurium, r²SCAN's split-off energies were typically 5% under the measured ones (in Carrier and Wei, arXiv:cond-mat/0403409), while its gaps are usually too narrow, and its spin splittings have had only one test against measurement (Sakano et al., arXiv:1205.3005)."}, "notes": ["The bands, and so the gap, were made self-consistent with spin–orbit coupling, with no atom moved.", "The crystal has an inversion, which with time reversal keeps every level twofold, so no band's spins are split.", "Coordinates of k are in the reciprocal axes of the conventional cell."], "caution": "The crystal's structure or ground state is in some doubt; see the notes after the results.", "structure": {"cell": {"a": 11.806, "b": 13.302, "c": 4.029}, "sites": [["Ca", "2a", 0, 0, 0], ["Ca", "4g", 0.1235, 0.2405, 0], ["Ca", "4g", 0.1303, 0.5662, 0], ["Ge", "4h", 0.2144, 0.895, 0.5], ["As", "4g", 0.1313, 0.8049, 0], ["As", "4h", 0.0795, 0.3953, 0.5], ["As", "4h", 0.1709, 0.0756, 0.5]], "relaxed_in": "r²SCAN", "starting_structure": "a guess, made by putting other elements into another crystal's structure, and relaxing or resizing it with learned potentials"}, "values": {"r²SCAN_gap_without_the_coupling_eV": 0.18, "r²SCAN_gap_with_the_coupling_eV": 0.18, "valence_top_at": "zone-boundary point k = (0, 0.5, 0)", "conduction_bottom_at": "Γ", "valence_spin_splitting_meV": 0, "valence_spin_splitting_coefficient_α_eV_Å": 0, "conduction_spin_splitting_meV": 0, "conduction_spin_splitting_coefficient_α_eV_Å": 0}, "ground_state": {"method": "r²SCAN", "program": "dft", "energy_above_hull_meV_per_atom": 26, "magnetic_order": "none"}, "notes_on_the_results": {"notes": ["Without the coupling, neither edge is a threefold level that lies clear of the other bands, so no split-off energy is given.", "The remaining notes are on the crystal's structure and ground state.", "In r²SCAN, a gap as narrow as this crystal's is often half the real one, or less."]}, "run_times": {"this_property": ["r²SCAN+SOC single point with band energies (26 atoms, 24 k-points, with a search for the band edges over many further k-points): 62 s on 16 vCPUs (AMD EPYC)."]}}